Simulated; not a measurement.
{"series": "Ions by the loss of Cl from SiHClBrₙ, in the gas", "what_changes": "the number of Br ligands, n", "about": "These values are gathered from the members' own records, and the series may have further members that aren't given here. A pair of members is compared in the methods that have both. The methods disagree on it if two put it in opposite orders, each by more than any stated margin, and it's otherwise too close to tell if one is within that margin. Signs are counted likewise. A percentage is null where the mean size is within the margin. Agreement between methods doesn't show that they're right.", "quantities": [{"quantity": "the threshold at 0 K of dissociative attachment, with the electron on what is lost, in eV", "methods_and_checks": ["A threshold is the least energy that an electron has to bring for the parts at rest, with no barrier or resonance calculated, and a negative one means that the step gives out energy. Single points in PySCF, in a triple-zeta basis with diffuse functions (quadruple zeta for CCSD(T)), on ωB97X-D3(BJ) structures, with a shared spin–orbit shift and, unless the value is vertical, zero-point energy. A member may never have been made. Each ion has the lowest form that any start reached. Other isomers weren't searched for, and may lie lower. Thresholds of attachment aren't checked against measurements."], "members": [{"member": "e⁻ + SiHCl → SiH + Cl⁻", "ωB97M-V": 0.92, "PBE0-D3(BJ)": 0.87, "r²SCAN-D4": 0.84, "B2GP-PLYP-D3(BJ)": 0.84, "CCSD(T)": 0.86}, {"member": "e⁻ + SiHClBr → SiHBr + Cl⁻", "ωB97M-V": -0.35, "PBE0-D3(BJ)": -0.02, "r²SCAN-D4": 0.08, "B2GP-PLYP-D3(BJ)": -0.16, "CCSD(T)": -0.26}, {"member": "e⁻ + SiHClBr2 → SiHBr2 + Cl⁻", "ωB97M-V": 1.09, "PBE0-D3(BJ)": 0.98, "r²SCAN-D4": 0.92, "B2GP-PLYP-D3(BJ)": 1.03, "CCSD(T)": 1.09}], "agreement": {"margin": 0.05, "all methods": {"on_each_member's_sign": {"agree": 2, "disagree": 1}, "on_each_pair's_order": {"agree": 3, "disagree": 0}}, "PBE0-D3(BJ) against ωB97M-V": {"on_each_member's_sign": {"agree": 2, "disagree": 0, "too_close_to_tell": 1}, "on_each_pair's_order": {"agree": 3, "disagree": 0}, "mean_difference": 0.0567, "mean_absolute_difference_as_percent_of_the_mean_size": 20.8, "mean_absolute_difference_in_changes_between_members_as_percent_of_their_mean_size": 30.6}, "r²SCAN-D4 against ωB97M-V": {"on_each_member's_sign": {"agree": 2, "disagree": 1}, "on_each_pair's_order": {"agree": 3, "disagree": 0}, "mean_difference": 0.06, "mean_absolute_difference_as_percent_of_the_mean_size": 28.8, "mean_absolute_difference_in_changes_between_members_as_percent_of_their_mean_size": 41.7}, "B2GP-PLYP-D3(BJ) against ωB97M-V": {"on_each_member's_sign": {"agree": 3, "disagree": 0}, "on_each_pair's_order": {"agree": 3, "disagree": 0}, "mean_difference": 0.0167, "mean_absolute_difference_as_percent_of_the_mean_size": 14.0, "mean_absolute_difference_in_changes_between_members_as_percent_of_their_mean_size": 18.8}, "CCSD(T) against ωB97M-V": {"on_each_member's_sign": {"agree": 3, "disagree": 0}, "on_each_pair's_order": {"agree": 3, "disagree": 0}, "mean_difference": 0.01, "mean_absolute_difference_as_percent_of_the_mean_size": 6.4, "mean_absolute_difference_in_changes_between_members_as_percent_of_their_mean_size": 10.4}}}, {"quantity": "the threshold at 0 K of dissociative ionisation, in eV", "methods_and_checks": ["A threshold is the least energy that an electron has to bring for the parts at rest, with no barrier or resonance calculated, and a negative one means that the step gives out energy. Single points in PySCF, in a triple-zeta basis with diffuse functions (quadruple zeta for CCSD(T)), on ωB97X-D3(BJ) structures, with a shared spin–orbit shift and, unless the value is vertical, zero-point energy. A member may never have been made. Each ion has the lowest form that any start reached. Other isomers weren't searched for, and may lie lower. The check that follows covers only the members that are marked as within it. On 16 measured thresholds of dissociative ionisation (of halomethanes, three hydrides and three carbonyls), ωB97M-V is off by a mean of 0.25 eV (2.1%), which passes the limit of 3% that was set beforehand, as do its trends."], "members": [{"member": "e⁻ + SiHCl → SiH⁺ + Cl + 2 e⁻", "ωB97M-V": 12.24, "PBE0-D3(BJ)": 12.46, "r²SCAN-D4": 12.61, "B2GP-PLYP-D3(BJ)": 12.22, "CCSD(T)": 12.3}, {"member": "e⁻ + SiHClBr → SiHBr⁺ + Cl + 2 e⁻", "ωB97M-V": 12.24, "PBE0-D3(BJ)": 12.37, "r²SCAN-D4": 12.41, "B2GP-PLYP-D3(BJ)": 12.22, "CCSD(T)": 12.3}, {"member": "e⁻ + SiHClBr2 → SiHBr2⁺ + Cl + 2 e⁻", "ωB97M-V": 12.23, "PBE0-D3(BJ)": 12.22, "r²SCAN-D4": 12.24, "B2GP-PLYP-D3(BJ)": 12.13, "CCSD(T)": 12.22}], "agreement": {"margin": 0.05, "all methods": {"on_each_member's_sign": {"agree": 3, "disagree": 0}, "on_each_pair's_order": {"agree": 0, "disagree": 0, "too_close_to_tell": 3}}, "PBE0-D3(BJ) against ωB97M-V": {"on_each_member's_sign": {"agree": 3, "disagree": 0}, "on_each_pair's_order": {"agree": 0, "disagree": 0, "too_close_to_tell": 3}, "mean_difference": 0.113, "mean_absolute_difference_as_percent_of_the_mean_size": 1.0, "mean_absolute_difference_in_changes_between_members_as_percent_of_their_mean_size": null}, "r²SCAN-D4 against ωB97M-V": {"on_each_member's_sign": {"agree": 3, "disagree": 0}, "on_each_pair's_order": {"agree": 0, "disagree": 0, "too_close_to_tell": 3}, "mean_difference": 0.183, "mean_absolute_difference_as_percent_of_the_mean_size": 1.5, "mean_absolute_difference_in_changes_between_members_as_percent_of_their_mean_size": null}, "B2GP-PLYP-D3(BJ) against ωB97M-V": {"on_each_member's_sign": {"agree": 3, "disagree": 0}, "on_each_pair's_order": {"agree": 0, "disagree": 0, "too_close_to_tell": 3}, "mean_difference": -0.0467, "mean_absolute_difference_as_percent_of_the_mean_size": 0.4, "mean_absolute_difference_in_changes_between_members_as_percent_of_their_mean_size": null}, "CCSD(T) against ωB97M-V": {"on_each_member's_sign": {"agree": 3, "disagree": 0}, "on_each_pair's_order": {"agree": 0, "disagree": 0, "too_close_to_tell": 3}, "mean_difference": 0.0367, "mean_absolute_difference_as_percent_of_the_mean_size": 0.4, "mean_absolute_difference_in_changes_between_members_as_percent_of_their_mean_size": null}}}, {"quantity": "the threshold at 0 K of dissociative attachment, with the electron on what remains, in eV", "methods_and_checks": ["A threshold is the least energy that an electron has to bring for the parts at rest, with no barrier or resonance calculated, and a negative one means that the step gives out energy. Single points in PySCF, in a triple-zeta basis with diffuse functions (quadruple zeta for CCSD(T)), on ωB97X-D3(BJ) structures, with a shared spin–orbit shift and, unless the value is vertical, zero-point energy. A member may never have been made. Each ion has the lowest form that any start reached. Other isomers weren't searched for, and may lie lower. Thresholds of attachment aren't checked against measurements."], "members": [{"member": "e⁻ + SiHCl → SiH⁻ + Cl", "ωB97M-V": 3.38, "PBE0-D3(BJ)": 3.04, "r²SCAN-D4": 2.94, "B2GP-PLYP-D3(BJ)": 3.21, "CCSD(T)": 3.13}, {"member": "e⁻ + SiHClBr → SiHBr⁻ + Cl", "ωB97M-V": 2.04, "PBE0-D3(BJ)": 2.08, "r²SCAN-D4": 2.15, "B2GP-PLYP-D3(BJ)": 2.08, "CCSD(T)": 1.97}, {"member": "e⁻ + SiHClBr2 → SiHBr2⁻ + Cl", "ωB97M-V": 2.03, "PBE0-D3(BJ)": 2.06, "r²SCAN-D4": 2.14, "B2GP-PLYP-D3(BJ)": 2.07, "CCSD(T)": 2.03}], "agreement": {"margin": 0.05, "all methods": {"on_each_member's_sign": {"agree": 3, "disagree": 0}, "on_each_pair's_order": {"agree": 2, "disagree": 0, "too_close_to_tell": 1}}, "PBE0-D3(BJ) against ωB97M-V": {"on_each_member's_sign": {"agree": 3, "disagree": 0}, "on_each_pair's_order": {"agree": 2, "disagree": 0, "too_close_to_tell": 1}, "mean_difference": -0.09, "mean_absolute_difference_as_percent_of_the_mean_size": 5.5, "mean_absolute_difference_in_changes_between_members_as_percent_of_their_mean_size": 28.1}, "r²SCAN-D4 against ωB97M-V": {"on_each_member's_sign": {"agree": 3, "disagree": 0}, "on_each_pair's_order": {"agree": 2, "disagree": 0, "too_close_to_tell": 1}, "mean_difference": -0.0733, "mean_absolute_difference_as_percent_of_the_mean_size": 8.9, "mean_absolute_difference_in_changes_between_members_as_percent_of_their_mean_size": 40.7}, "B2GP-PLYP-D3(BJ) against ωB97M-V": {"on_each_member's_sign": {"agree": 3, "disagree": 0}, "on_each_pair's_order": {"agree": 2, "disagree": 0, "too_close_to_tell": 1}, "mean_difference": -0.03, "mean_absolute_difference_as_percent_of_the_mean_size": 3.4, "mean_absolute_difference_in_changes_between_members_as_percent_of_their_mean_size": 15.6}, "CCSD(T) against ωB97M-V": {"on_each_member's_sign": {"agree": 3, "disagree": 0}, "on_each_pair's_order": {"agree": 2, "disagree": 0, "too_close_to_tell": 1}, "mean_difference": -0.107, "mean_absolute_difference_as_percent_of_the_mean_size": 4.3, "mean_absolute_difference_in_changes_between_members_as_percent_of_their_mean_size": 18.5}}}]}